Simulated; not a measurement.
{"formula": "CuAg3Zn12", "space_group": "P4/mmm", "property": "Bader charges", "method": {"name": "r²SCAN, with Bader's analysis of the density", "program": "our DFT code", "known_error": "In our tests on over 100 crystals, our DFT code's and VASP's mean charges of an element differed by 0.01 e in the median, and by about 0.3 e at most, in perchlorates, where our DFT code's match a calculation with all the electrons."}, "notes": ["Sites are numbered by element in the order of the structure's list, and are given only where an element's atoms differ by 0.05 e or more.", "A Bader charge is not an oxidation state: in a salt it's usually smaller, and in an alloy it also counts how the atoms share the space.", "Our own script averages the atoms' charges, and gives any maximum of the density on a bond between two like atoms of a non-metal or metalloid to those atoms.", "Electrons between the atoms, as in an electride, count as an atom's unless the density has a maximum there."], "values": {"mean_charges_e": {"Cu": -0.19, "Ag": -0.37, "Zn": 0.11}, "charges_of_unlike_sites_e": {"Zn1": 0.03, "Zn2": 0.13, "Zn3": 0.13, "Zn4": 0.1, "Zn5": 0.12}, "mean_basin_volumes_Å3": {"Cu": 13.4, "Ag": 17.6, "Zn": 13.6}}, "structure": {"cell": {"a": 3.865, "c": 15.377}, "sites": [["Cu", "1a", 0, 0, 0], ["Ag", "1b", 0, 0, 0.5], ["Ag", "2g", 0, 0, 0.2438], ["Zn", "1c", 0.5, 0.5, 0], ["Zn", "1d", 0.5, 0.5, 0.5], ["Zn", "2h", 0.5, 0.5, 0.2451], ["Zn", "4i", 0, 0.5, 0.1152], ["Zn", "4i", 0, 0.5, 0.3722]], "relaxed_in": "r²SCAN", "starting_structure": "a calculated one from the Alexandria database"}, "ground_state": {"method": "r²SCAN", "program": "our DFT code", "energy_above_hull_meV_per_atom": 45, "magnetic_order": "none"}, "run_times": {"this_property": ["Our DFT code, r²SCAN single point with Bader charges (16 atoms, 864 k-points): 39 s on 16 vCPUs (Intel Xeon)."]}}